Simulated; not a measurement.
{"formula": "LaRu0.5Pt1.5", "space_group": "Fd-3m", "property": "random alloy", "of": {"alloy": "La(Ru1-xPtx)2", "x": 0.75}, "method": {"name": "r²SCAN on a special quasirandom cell of 48 atoms, at 0 K and without the entropy of mixing", "program": "The DFT code, and icet 4.0 for the arrangement", "known_error": "We have no test on such alloys, and in our tests on eight alloys of two metals, the mixing energy missed the measured or fitted one by 17 meV per atom on average, and by 48 in Cu–Au."}, "notes": ["The distances are means over each shared site's 6 nearest atoms.", "The formation energy is relative to double hcp La, fcc Pt and hcp Ru."], "values": {"mixing_energy_meV_per_atom": -39.1, "interaction_parameter_eV_per_shared_site": -0.313, "formation_energy_eV_per_atom": -0.932, "net_spin_moment_μB_per_atom": 0.0, "density_g_per_cm3": 13.6, "volume_Å3_per_atom": 19.62, "volume_above_vegards_law_percent": -0.4, "mean_nearest_neighbour_distances_Å": {"Ru–Ru": 2.67, "Ru–Pt": 2.74, "Pt–Pt": 2.77}}, "structure": {"origin_choice": 2, "cell": {"a": 7.78}, "sites": [["La", "8a", 0.125, 0.125, 0.125], [{"Ru": 0.25, "Pt": 0.75}, "16d", 0.5, 0.5, 0.5]], "relaxed_in": "r²SCAN", "starting_structure": "one between the relaxed LaRu2 and LaPt2, both begun in the structure of LaRu2, which is a measured one from the Crystallography Open Database"}, "ground_state": {"method": "r²SCAN", "program": "dft", "energy_above_hull_meV_per_atom": 78}, "notes_on_the_results": {"notes": ["By a learned potential, LaRu2 would distort in this structure and gain 2 meV per atom. Its energy and volume leave that out, while the alloy's cell was free to distort, so the mixing energy may be too low, and the departure from Vegard's law may be the distortion's.", "Among measured and predicted phases the hull is of La3Pt4 (R-3), La7Pt16 (I-42m) and Ru, and lies 117 meV per atom below the end members in this structure, from which the mixing energy is taken.", "The mixing energy takes the end members on the cell's own k-points, and would be −39.1 meV per atom with them on their usual meshes. In our tests on small cells of metals, the k-points left errors of up to 4 meV per atom in the mixing energy.", "The cell's spins were started in the antiferromagnetic order that was found for LaRu2. No other start was tried, so a lower state may exist, and a real alloy's spins may be disordered. The mixing energy is taken from each end member's own lowest state, which for LaPt2 has no moments.", "The cell ended with next to no moment.", "The structure is the supercell's average, in LaRu2's symmetry, and the atoms lie up to 0.13 Å from its sites. A learned potential took the relaxation's first steps, and DFT finished it."]}, "run_times": {"this_property": ["r²SCAN single point, 12 runs: from 5 s (6 atoms, 7×7×7 k-mesh, light settings) to 53 s (12 atoms, 216 k-points, spin-polarised, light settings) on 4 vCPUs, summing to 3.2 min.", "r²SCAN single point, 3 runs (12 atoms, spin-polarised): from 8 s (256 k-points, light settings) to 23 s (512 k-points) on 16 vCPUs (AMD EPYC), summing to 44 s.", "r²SCAN relaxation, 2 runs (6 atoms, 7×7×7 k-mesh, spin-polarised): 11 s (4 steps) and 13 s (5 steps) on 4 vCPUs (AMD EPYC).", "r²SCAN relaxation (12 atoms, 512 k-points, spin-polarised, 9 steps): 58 s on 16 vCPUs (AMD EPYC).", "r²SCAN single point with band energies (12 atoms, 512 k-points, bands at 98 k-points, spin-polarised): 36 s on 16 vCPUs (AMD EPYC).", "The learned potential PET-MAD, first guess at the structure, which DFT may not use (6 atoms): 14 s on 4 vCPUs (AMD EPYC).", "r²SCAN single point, 7 runs (6 atoms): from 7 s (7×7×7 k-mesh, light settings) to 12 s (10×10×10 k-mesh) on 4 vCPUs (Intel Xeon), summing to 72 s.", "r²SCAN single point, 2 runs: 42 s (12 atoms, 500 k-points, spin-polarised) and 6.2 min (48 atoms, 5×5×5 k-mesh) on 16 vCPUs (Intel Xeon).", "r²SCAN relaxation, 2 runs (6 atoms): 9 s (5×5×5 k-mesh, 5 steps) and 10 s (7×7×7 k-mesh, 4 steps) on 4 vCPUs (Intel Xeon).", "r²SCAN relaxation, 2 runs (48 atoms, 60 k-points, spin-polarised, 4 steps): 10 to 19 min each on 16 vCPUs (Intel Xeon).", "r²SCAN single point with band energies, 4 runs (6 atoms, 7×7×7 k-mesh): from 10 s (bands at 38 k-points) to 28 s (bands at 72 k-points) on 4 vCPUs (Intel Xeon), summing to 76 s.", "The learned potential PET-OMat, relaxations of the shaken end members, with the choice of their supercell (48 atoms): 38 s on 4 vCPUs (Intel Xeon).", "icet and the learned potential PET-OMat, search for a special quasirandom structure, and its relaxation to start DFT from (48 atoms): 19 s on 4 vCPUs (Intel Xeon).", "Together these used 11 vCPU-hours.", "Its runs, timed or not, include those on its pure end members."]}}